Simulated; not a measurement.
{"formula": "LaRh2Si2", "space_group": "P4/nmm", "property": "optical response and colour of a metal", "method": {"name": "r²SCAN", "program": "dft", "known_error": "In our tests on 21 metals, its reflectance near 633 nm missed the measured one by 4 percentage points in the median, but by 19 to 28 in copper, TiN and AuAl₂, and in an earlier test by 38 in VN."}, "notes": ["The spectrum is that of independent particles, without local fields or spin–orbit coupling. The free electrons' damping isn't calculated, but taken as 0.1 eV. The transitions between bands are smeared by 0.1 eV, and their lifetimes, which would smooth peaks and dips, are left out.", "A reflectance is a flat surface's at normal incidence, and the colour is that of its mirror reflection in daylight. They and ε are means over polarisations. The film is free-standing and has that mean ε, and the sunlight is AM1.5G. The sphere is far smaller than the wavelength, and a value for a range is a mean over photon energy.", "r²SCAN misplaces the f levels of La, so the transitions from or to them are unreliable.", "The lowest plasmon is taken as the first energy at which ε₁ rises through zero with an ε₂ under 2, or under 5 if that zero is sharp. The strongest peak of energy loss can lie far higher. Over 8 eV ε₁ often grazes zero, so the plasmon can be many eV wide, and another zero could have counted. Its energy hasn't been tested against measurement."], "caution": "The crystal's structure or ground state is in some doubt; see the notes after the results.", "values": {"unscreened_plasma_energy_of_free_electrons_eV": 4.08, "least_unscreened_plasma_energy_over_polarisations_eV": 2.06, "polarisation_of_plasmon_and_onset": "across c", "lowest_plasmon_eV": 16.12, "interband_onset_eV": null, "reflectance_percent": {"450 nm": 44, "550 nm": 43, "633 nm": 52, "650 nm": 53}, "permittivity_at_633_nm": {"ε1": -2.1, "ε2": 14}, "interband_ε2": {"0.5 eV": 52, "0.75 eV": 55, "1 eV": 45, "1.25 eV": 27, "1.5 eV": 15, "2 eV": 13, "3 eV": 11, "5 eV": 8.9}, "plasmonic_quality_−ε1/ε2_at_633_nm": 0.16, "colour_CIELAB": {"L*": 73, "a*": 6, "b*": 3, "C*": 6}, "sunlight_absorbed_by_an_opaque_piece_percent": 43, "daylight_through_a_10_nm_film_percent": 36, "width_of_hyperbolic_range_eV": 0.0, "absorption_of_a_small_sphere_in_water_um2_per_um3": {"400 to 700 nm": 20, "700 to 1350 nm": 6.4}, "mean_interband_ε2_from_800_to_2500_nm": 39}, "structure": {"origin_choice": 2, "cell": {"a": 4.205, "c": 9.926}, "sites": [["La", "2c", 0.25, 0.25, 0.2566], ["Rh", "2a", 0.75, 0.25, 0], ["Rh", "2c", 0.25, 0.25, 0.6254], ["Si", "2b", 0.75, 0.25, 0.5], ["Si", "2c", 0.25, 0.25, 0.8749]], "relaxed_in": "r²SCAN", "starting_structure": "a calculated one from the Alexandria database"}, "ground_state": {"method": "r²SCAN", "program": "dft", "energy_above_hull_meV_per_atom": 46, "magnetic_order": "none"}, "notes_on_the_results": {"notes": ["The free electrons' plasma energy is 4.08 eV (4.8 across c and 2.1 along c). The plasmon is given for light polarised across c, where the crystal conducts best. That polarisation's ε₁ first rises through zero at 2.31 eV, but with an ε₂ of 12 that is too damped to count as a plasmon. The lowest zero that is sharp, or has little loss, is the plasmon at 16.12 eV.", "For light polarised across c, the ε₂ of the transitions between bands is already over 1 at 0.3 eV, the lowest energy that is looked at, so no onset is given. A clear window, in which it stays under 1 just above the plasmon, is looked for only where the plasmon lies under 5 eV.", "At 633 nm, depending on the polarisation, it reflects 51% across c and 53% along c, a contrast of 3 points by the unrounded values.", "The absorption of a small sphere of it in water has no strong, clear peak between 0.5 and 5 eV, but rises to 45 μm² per μm³ by 5 eV. The sphere's plasmon needs ε₁ near −3.5 and a small ε₂.", "From 5.24 eV to 6.00 eV, ε₁ is negative for one polarisation and positive for another, and that is the widest of several such stretches. But to count as hyperbolic it has to be larger in size than ε₂ in both, and no such range is 0.05 eV wide. Within that stretch it comes nearest at 5.64 eV, where ε is 1.5 + 6.4i across c and −1.5 + 7.7i along c.", "The remaining notes are on the crystal's structure and ground state.", "The crystal lies 46 meV per atom above another structure of this formula, one from the Materials Project in space group I4/mmm."]}, "run_times": {"this_property": ["r²SCAN single point with independent-particle optics (10 atoms, 300 k-points, 75-point k-mesh for the optics, 152 bands, k·p interpolation between the k-points): 77 s on 4 vCPUs (Intel Xeon)."]}}